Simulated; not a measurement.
{"formula": "In2GeSe", "space_group": "I-42d", "property": "relaxed structure and formation energy", "method": {"name": "r²SCAN+rVV10", "program": "dft", "known_error": "On compounds with a large volume per atom in our tests, it missed measured formation enthalpies by 0.06 eV per atom and volumes by 1.7% on average. Its competing phases and elements may have used one too. Put on one zero, their energies agreed within 0.13 meV per atom in nine of ten, but about one magnetic run in fifty ended in another state."}, "notes": ["A learned potential took the relaxation's first steps, and DFT finished it. No distortion of lower symmetry was looked for, except any that an order of spins or orbitals brings, so the crystal may be unstable against one.", "The hull is built from a list of measured and predicted phases of these elements, in the same method. Most of those were relaxed by a learned potential and then loosely by DFT, which in a few left the potential's cell as it was.", "The formation energy is relative to fcc In, diamond Ge and trigonal Se.", "Our list of phases has no other structure of this formula, so none was compared."], "caution": "Some of these results are doubtful; see the notes after them.", "values": {"formation_energy_eV_per_atom": -0.312, "energy_above_hull_meV_per_atom": 15, "cohesive_energy_eV_per_atom": 3.33, "band_gap_eV": 0.22, "gap_is_direct": true, "least_direct_gap_eV": 0.22, "density_g_per_cm3": 5.42, "volume_Å3_per_atom": 29.18, "magnetic_order": "none", "dimensions_of_bonding": 3, "is_polar": false, "nearest_neighbours_Å": {"In–Ge": 2.59, "In–Se": 2.74}, "neighbours": {"In": "2 Ge at 2.59 Å and 2 Se at 2.74 Å", "Ge": "4 In at 2.59 Å [tetrahedron]", "Se": "4 In at 2.74 Å [SeIn₄ tetrahedron]"}, "lowest_mixture_of_other_formulas": [{"formula": "InSe", "space_group": "R3m", "share_of_atoms": 0.5, "formation_energy_eV_per_atom": -0.654, "structure_is_from": "the Materials Project"}, {"formula": "Ge", "share_of_atoms": 0.25}, {"formula": "In", "share_of_atoms": 0.25}], "energy_above_that_mixture_meV_per_atom": 15}, "structure": {"cell": {"a": 6.122, "c": 12.458}, "sites": [["In", "8d", 0.2283, 0.25, 0.125], ["Ge", "4a", 0, 0, 0], ["Se", "4b", 0, 0, 0.5]], "relaxed_in": "r²SCAN+rVV10", "before_relaxation": {"source": "a calculated one from the Alexandria database", "space_group": "I-42d", "cell": {"a": 6.235, "c": 12.685}, "sites": [["In", "8d", 0.229, 0.25, 0.125], ["Ge", "4a", 0, 0, 0], ["Se", "4b", 0, 0, 0.5]]}}, "notes_on_the_results": {"notes": ["With a gap as narrow as this crystal's, r²SCAN+rVV10 can put the wrong valley lowest, as it does in Ge.", "No moments survive from a start with parallel spins.", "The band gap is direct, at Γ.", "In r²SCAN+rVV10, a gap as narrow as this crystal's is often half the real one, or less."]}, "run_times": {"relaxation_and_ground_state": ["The learned potential PET-MAD, first guess at the structure, which DFT may not use (8 atoms): 14 s on 4 vCPUs (AMD EPYC).", "r²SCAN+rVV10 single point, 4 runs (8 atoms): from 5 s (75 k-points, light settings) to 18 s (75 k-points, spin-polarised, light settings) on 4 vCPUs, summing to 47 s.", "r²SCAN+rVV10 relaxation (8 atoms, 75 k-points, 5 steps): 37 s on 4 vCPUs (Intel Xeon Platinum 8259CL).", "r²SCAN+rVV10 single point with band energies, 3 runs (8 atoms, 5×5×5 k-mesh): from 11 s (bands at 15 k-points) to 26 s (bands at 70 k-points) on 4 vCPUs, summing to 52 s.", "Together these used 10 vCPU-minutes."]}}